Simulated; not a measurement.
{"material": "amorphous SiO₂/largely crystalline HfO₂ with an oxide layer of 75% Sc and 25% Ag", "family": "dipole layers between amorphous silica and largely crystalline hafnia", "design": {"dopant": "Sc", "codopant": "Ag", "share": 25}, "added_cations_1e14_per_cm2": {"Ag": 1.81, "Sc": 5.44}, "method": "Learned potentials made this structure. NEP89 quenched the two films, and PET-MAD relaxed them, and then, with every mass set to 25 u, melted the middle of the stack at 5000 K, held it at 3200 K for 4.5 ps, cooled it to 1400 K in 9 ps and then to 100 K, and relaxed it. r²SCAN at 500 eV (PAW, Γ point, dipole correction) then relaxed it for up to 12 steps, towards 0.12 eV/Å. Atoms tagged 0 stayed where the potentials put them, and those tagged 2 moved as one body. The undoped stacks' and crystalline oxides' values were calculated beforehand in the DFT code, with the same PAW files. A threshold shift is the vacuum step of a blank, which is the same stack with a layer of HfO₂, less this stack's.", "check_against_measurements": "This method missed its check: for six elements, differences between mean shifts were 0.32 V off, where 0.25 was allowed and predicting no change gives 0.44. That supports a large change's direction, and not its size. The other quantities are unchecked. No measured shift was compared for Ag. Measured with Sc alone, in other stacks: −0.05 V for a whole film of its oxide, with fixed charge taken out (Adachi et al., ECS Transactions 11(4), 157, 2007).", "limits": "There is no silicon channel, gate metal or fixed charge, and the layer was put at the interface by hand. The potentials have no explicit long-range electrostatics. PET-MAD's energies favour large dipoles more than r²SCAN's do, so it probably exaggerates differences between layers. The slab's free faces can set its gap. The melt's height is fixed by an assumed volume for each oxide, which the added thickness mostly repeats.", "note": "This is one small glass. Its step scatters from glass to glass by 0.6 to 1.2 V, depending on the layer, so only the mean of many is a prediction. A state's shares are as the DFT code divides it among the atoms, and another division would give other shares.", "zero_of_the_shifts": "The blank only adds HfO₂ to HfO₂, which should shift nothing, yet its vacuum step lies 0.26 ± 0.05 V from that of the stack with no layer, for an unknown cause. So the zero of these shifts is unsure by about that much, and those from the blank were mostly more negative than the measured ones.", "threshold_shift_of_all_cells_V": {"mean": -0.388, "standard_error": 0.074, "cells": 125, "mean_from_the_stack_with_no_layer": -0.122}, "r2SCAN": {"vacuum_step_hafnia_less_silica_eV": -0.199, "slab_gap_eV": 3.247, "highest_filled_state_shares": {"Si": 0.02, "O": 0.49, "Hf": 0.0, "Sc": 0.0, "Ag": 0.48}, "lowest_empty_state_shares": {"Si": 0.04, "O": 0.29, "Hf": 0.0, "Sc": 0.66, "Ag": 0.0}, "threshold_shift_V": -1.653, "largest_force_left_eV_per_angstrom": 0.095, "dopants": {"Ag": {"effective_coordination_number": 3.69, "oxygen_bond_angstrom": 2.355, "share_of_its_oxygens_on_Si": 0.25, "share_of_its_oxygens_on_Hf": 0.75}, "Sc": {"effective_coordination_number": 4.48, "oxygen_bond_angstrom": 2.032, "share_of_its_oxygens_on_Si": 0.62, "share_of_its_oxygens_on_Hf": 0.48}}, "Si_O_Si_bridges": 38, "oxygens_on_one_Si": 20, "O_O_bonds": 0}, "structure_from_the_learned_potentials": {"cell_angstrom": [10.5, 10.5, 28.0], "elements": "Si Si Si O O O O O Si O O O O O O O O O Si O Si O O O Si O O O O O Si O Si O O Si Si O Si Si Si O O O Si O O O Si O O Si O Si Si O O O O O O O O Si O O O Si Si O Si Si Hf O O Hf Hf O Hf O O O O O O Hf O Hf O Hf Hf O O Hf Hf O O O O Hf O O Hf O O O O Hf Hf Hf O Hf O O O O O Hf O O O O O Hf O Hf Hf O Hf O O O Hf O Hf O O O O O Hf O O O Sc O O O O Sc O Sc Sc O O O Ag Ag O Sc Sc O", "tags": "101000110010010110110100101010110101100011110110011011010001100101011000122122212221121222221212122211121121112211112121112121221111222221211121111111111111111111", "positions_angstrom": [[4.794, 7.795, 11.187], [5.356, 6.507, 5.621], [5.8, 1.148, 8.693], [4.18, 5.397, 5.46], [1.628, 4.806, 5.388], [1.114, 8.47, 7.555], [6.636, 10.31, 8.301], [5.449, 1.04, 10.281], [8.049, 5.33, 5.832], [6.78, 2.412, 8.285], [4.065, 3.914, 14.542], [6.089, 2.103, 5.768], [2.906, 4.525, 7.684], [1.946, 10.256, 12.163], [0.042, 10.028, 5.756], [7.087, 4.617, 10.573], [4.551, 5.096, 9.778], [6.75, 5.894, 5.027], [3.165, 5.507, 8.953], [10.03, 2.752, 15.666], [1.043, 8.726, 5.962], [5.47, 8.007, 9.584], [2.514, 9.02, 5.403], [9.442, 9.755, 8.089], [9.078, 1.966, 11.959], [4.476, 9.098, 7.307], [0.353, 0.282, 15.278], [7.927, 3.803, 6.341], [3.3, 7.185, 11.225], [8.487, 1.21, 6.538], [8.638, 4.849, 11.011], [10.267, 1.026, 11.349], [0.017, 8.71, 8.712], [8.818, 6.164, 11.875], [3.513, 2.834, 5.747], [0.477, 10.064, 11.507], [6.636, 0.651, 11.38], [0.571, 7.324, 5.302], [4.574, 1.642, 6.12], [4.758, 7.742, 8.141], [3.804, 3.597, 12.925], [7.762, 1.764, 11.048], [4.838, 9.175, 11.905], [3.551, 6.891, 15.123], [0.358, 5.767, 5.741], [9.383, 3.568, 11.71], [0.592, 9.264, 10.084], [5.62, 6.753, 7.203], [9.351, 6.058, 8.267], [1.929, 5.464, 10.028], [9.291, 4.955, 9.454], [4.083, 9.208, 5.726], [5.74, 6.573, 11.692], [0.786, 1.782, 15.641], [9.804, 0.37, 6.96], [9.46, 7.494, 9.039], [4.896, 7.964, 5.001], [0.142, 5.61, 7.362], [4.504, 1.344, 7.725], [8.242, 6.754, 17.126], [1.068, 6.615, 12.507], [0.369, 1.413, 7.664], [4.37, 0.25, 5.302], [5.625, 5.066, 11.038], [9.456, 5.36, 5.006], [8.716, 1.59, 13.484], [3.315, 7.041, 8.307], [2.204, 6.011, 11.581], [7.418, 7.007, 15.723], [8.207, 6.273, 7.153], [3.06, 4.377, 6.06], [7.349, 2.369, 6.749], [9.89, 7.932, 16.62], [9.922, 5.172, 22.942], [6.425, 7.979, 22.998], [8.072, 10.405, 18.72], [1.175, 9.13, 22.567], [9.924, 10.422, 22.944], [8.172, 3.88, 22.571], [3.249, 9.794, 14.45], [1.174, 7.66, 21.176], [1.172, 5.136, 20.984], [2.922, 5.173, 22.938], [6.356, 3.901, 19.061], [5.88, 10.136, 15.33], [2.924, 1.297, 21.468], [6.815, 2.779, 15.374], [8.176, 9.129, 22.571], [6.42, 2.73, 22.999], [6.423, 1.293, 21.473], [1.173, 3.88, 22.566], [8.171, 2.409, 21.185], [3.711, 9.465, 17.514], [2.924, 6.547, 21.468], [8.022, 5.38, 18.86], [4.682, 10.386, 20.986], [3.028, 6.327, 19.318], [2.924, 7.983, 22.994], [4.679, 5.137, 20.986], [4.674, 3.88, 22.568], [4.724, 1.827, 17.323], [4.873, 4.63, 16.916], [7.247, 0.985, 14.786], [8.174, 7.66, 21.182], [0.637, 7.99, 14.961], [1.605, 1.731, 17.111], [8.173, 5.133, 20.988], [4.618, 5.002, 18.972], [1.284, 5.407, 18.634], [4.43, 8.914, 15.789], [4.676, 7.661, 21.18], [9.921, 1.294, 21.471], [5.88, 7.409, 16.025], [9.906, 1.178, 19.358], [6.372, 9.449, 18.547], [6.334, 6.371, 19.312], [8.173, 10.384, 20.988], [3.182, 3.094, 16.498], [6.423, 5.17, 22.945], [7.095, 5.619, 14.9], [2.014, 4.726, 16.608], [9.612, 9.276, 17.974], [1.172, 10.386, 20.984], [1.108, 2.142, 18.979], [9.927, 7.982, 22.994], [4.732, 0.199, 18.747], [4.677, 9.13, 22.569], [1.171, 2.409, 21.177], [5.026, 5.565, 15.221], [8.428, 8.025, 14.978], [6.515, 1.331, 19.28], [9.872, 6.242, 19.334], [6.425, 6.544, 21.472], [4.674, 2.411, 21.179], [9.923, 6.545, 21.47], [6.424, 10.42, 22.947], [2.925, 10.423, 22.937], [2.907, 1.048, 19.413], [2.922, 2.733, 22.992], [2.756, 4.747, 12.444], [6.644, 2.612, 17.523], [2.954, 3.725, 18.694], [9.924, 2.732, 22.996], [6.111, 0.788, 12.911], [8.739, 4.117, 15.386], [0.169, 3.791, 18.663], [5.215, 4.102, 12.255], [10.225, 9.143, 12.621], [2.095, 2.395, 14.9], [1.266, 9.612, 14.068], [8.121, 4.098, 17.289], [9.803, 7.146, 13.298], [1.498, 6.104, 15.295], [10.01, 5.654, 14.844], [3.514, 2.116, 12.528], [7.789, 0.963, 16.969], [10.22, 3.034, 8.719], [1.413, 9.352, 18.856], [7.384, 9.744, 10.979], [7.532, 8.998, 9.28], [3.903, 0.22, 12.756], [0.93, 6.877, 17.226]]}, "structure_after_r2SCAN": {"cell_angstrom": [10.5, 10.5, 28.0], "elements": "Si Si Si O O O O O Si O O O O O O O O O Si O Si O O O Si O O O O O Si O Si O O Si Si O Si Si Si O O O Si O O O Si O O Si O Si Si O O O O O O O O Si O O O Si Si O Si Si Hf O O Hf Hf O Hf O O O O O O Hf O Hf O Hf Hf O O Hf Hf O O O O Hf O O Hf O O O O Hf Hf Hf O Hf O O O O O Hf O O O O O Hf O Hf Hf O Hf O O O Hf O Hf O O O O O Hf O O O Sc O O O O Sc O Sc Sc O O O Ag Ag O Sc Sc O", "tags": "101000110010010110110100101010110101100011110110011011010001100101011000122122212221121222221212122211121121112211112121112121221111222221211121111111111111111111", "positions_angstrom": [[4.787, 7.868, 11.17], [5.356, 6.507, 5.621], [5.812, 1.133, 8.656], [4.18, 5.397, 5.46], [1.628, 4.806, 5.388], [1.114, 8.47, 7.555], [6.647, 10.304, 8.237], [5.456, 1.014, 10.229], [8.049, 5.33, 5.832], [6.78, 2.412, 8.285], [4.376, 3.886, 14.296], [6.089, 2.103, 5.768], [2.906, 4.525, 7.684], [2.014, 10.397, 11.988], [0.042, 10.028, 5.756], [7.165, 4.89, 10.409], [4.59, 5.16, 9.704], [6.75, 5.894, 5.027], [3.168, 5.518, 8.943], [10.349, 3.119, 14.994], [1.043, 8.726, 5.962], [5.49, 8.018, 9.575], [2.514, 9.02, 5.403], [9.442, 9.755, 8.089], [9.115, 2.008, 11.778], [4.476, 9.098, 7.307], [0.465, 0.584, 14.922], [7.927, 3.803, 6.341], [3.264, 7.342, 11.138], [8.487, 1.21, 6.538], [8.693, 4.958, 10.978], [10.333, 1.149, 11.104], [0.017, 8.71, 8.712], [8.928, 6.274, 11.818], [3.513, 2.834, 5.747], [0.545, 10.2, 11.369], [6.689, 0.72, 11.294], [0.571, 7.324, 5.302], [4.574, 1.642, 6.12], [4.758, 7.742, 8.141], [3.949, 3.617, 12.721], [7.794, 1.83, 10.863], [4.914, 9.238, 11.887], [3.688, 7.03, 14.685], [0.358, 5.767, 5.741], [9.332, 3.645, 11.71], [0.659, 9.294, 10.019], [5.62, 6.753, 7.203], [9.351, 6.058, 8.267], [1.958, 5.496, 10.048], [9.4, 4.968, 9.453], [4.083, 9.208, 5.726], [5.647, 6.598, 11.731], [1.017, 2.056, 15.173], [9.804, 0.37, 6.96], [9.455, 7.501, 9.031], [4.896, 7.964, 5.001], [0.142, 5.61, 7.362], [4.504, 1.344, 7.725], [8.234, 6.791, 16.827], [1.174, 6.624, 12.592], [0.369, 1.413, 7.664], [4.37, 0.25, 5.302], [5.678, 5.146, 10.936], [9.456, 5.36, 5.006], [8.802, 1.456, 13.24], [3.315, 7.041, 8.307], [2.278, 6.104, 11.571], [7.508, 7.157, 15.418], [8.207, 6.273, 7.153], [3.06, 4.377, 6.06], [7.349, 2.369, 6.749], [10.056, 7.756, 16.531], [10.144, 5.33, 22.54], [6.647, 8.137, 22.595], [8.298, 10.485, 18.367], [1.397, 9.288, 22.164], [10.146, 10.58, 22.541], [8.394, 4.038, 22.169], [3.329, 9.982, 14.259], [1.396, 7.819, 20.774], [1.394, 5.294, 20.582], [3.144, 5.331, 22.536], [6.544, 4.057, 18.669], [5.981, 10.209, 15.146], [3.146, 1.455, 21.066], [7.047, 2.886, 15.076], [8.397, 9.288, 22.169], [6.642, 2.888, 22.596], [6.644, 1.452, 21.071], [1.395, 4.039, 22.164], [8.393, 2.567, 20.782], [3.862, 9.57, 17.249], [3.146, 6.705, 21.066], [8.228, 5.471, 18.483], [4.904, 10.544, 20.583], [3.266, 6.503, 18.936], [3.146, 8.141, 22.591], [4.901, 5.295, 20.584], [4.896, 4.038, 22.166], [4.957, 1.969, 16.957], [5.042, 4.876, 16.509], [7.378, 1.024, 14.592], [8.396, 7.818, 20.78], [0.689, 8.171, 14.817], [1.741, 2.019, 16.684], [8.394, 5.291, 20.586], [4.879, 5.25, 18.559], [1.6, 5.488, 18.201], [4.52, 9.004, 15.508], [4.898, 7.819, 20.778], [10.143, 1.452, 21.069], [5.959, 7.504, 15.682], [10.1, 1.295, 18.952], [6.568, 9.584, 18.205], [6.55, 6.525, 18.934], [8.395, 10.542, 20.586], [3.434, 3.247, 16.155], [6.645, 5.329, 22.543], [7.247, 5.79, 14.524], [2.19, 4.844, 16.15], [9.753, 9.291, 17.653], [1.394, 10.544, 20.582], [1.293, 2.245, 18.582], [10.148, 8.14, 22.592], [4.952, 0.337, 18.386], [4.899, 9.288, 22.167], [1.393, 2.567, 20.775], [5.176, 5.709, 14.757], [8.521, 8.221, 14.778], [6.744, 1.473, 18.908], [10.066, 6.452, 18.772], [6.647, 6.702, 21.07], [4.896, 2.569, 20.776], [10.145, 6.703, 21.068], [6.646, 10.578, 22.545], [3.147, 10.581, 22.534], [3.126, 1.243, 19.005], [3.143, 2.891, 22.59], [3.012, 4.92, 12.4], [6.88, 2.724, 17.2], [3.191, 3.932, 18.27], [10.146, 2.89, 22.593], [6.128, 0.931, 12.786], [8.858, 4.288, 15.058], [0.4, 3.932, 18.358], [5.403, 4.05, 12.056], [10.294, 9.288, 12.478], [2.415, 2.49, 14.479], [1.356, 9.758, 13.921], [8.417, 4.124, 16.982], [9.83, 7.38, 13.242], [1.68, 6.299, 14.916], [10.062, 5.957, 14.844], [3.559, 2.247, 12.092], [8.022, 1.052, 16.625], [10.301, 3.053, 8.724], [1.756, 9.358, 18.49], [7.444, 9.801, 10.938], [7.544, 9.02, 9.256], [3.946, 0.383, 12.562], [1.371, 7.062, 16.909]]}, "run_times": ["melt and quench of 2 cells with the learned potential PET-MAD, 64 runs (162 atoms): 1,986 to 4,595 s each on 4 vCPUs (AMD EPYC, Intel Xeon).", "r²SCAN relaxation, 125 runs (162 atoms): 136 to 668 s each on 16 vCPUs (AMD EPYC, Intel Xeon).", "HSE06 single point, 4 runs (162 atoms): 524 to 683 s each on 16 vCPUs (AMD EPYC)."]}